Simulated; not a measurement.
{"formula": "NbVP", "space_group": "Pnma", "property": "dilute substitutional solute", "of": {"solute": "Cu"}, "method": {"name": "r²SCAN supercell, relaxed in a fixed cell and corrected for its strain", "program": "dft", "known_error": "In pure non-magnetic metals, plain r²SCAN missed 22 measured heats of solution by 0.13 eV on average and up to 0.5, 32 changes of volume by 0.6 Å³ and up to 3.8, with transition metals' the worst, and 18 bindings with a vacancy by 0.07 eV and up to 0.2, and all three heats at saturation were 0.3 to 0.7 eV too high; no compound was checked."}, "notes": ["One atom of Cu took the place of one of P or V or Nb in a supercell of 48 atoms that repeats every 9.3 Å, and the atoms were relaxed in the fixed cell. Each of three unlike sites was calculated."], "structure": {"cell": {"a": 6.39, "b": 3.403, "c": 7.693}, "sites": [["Nb", "4c", 0.039, 0.25, 0.1679], ["V", "4c", 0.1361, 0.25, 0.5573], ["P", "4c", 0.2604, 0.25, 0.8605]], "relaxed_in": "r²SCAN", "starting_structure": "a calculated one from the Materials Project"}, "values": {"replaces": "P", "heat_of_solution_from_its_element_eV": -0.4, "chemical_potential_of_the_replaced_atom_for_that_heat_from_its_element_eV": -2.75, "heat_of_solution_at_saturation_eV": -0.4, "change_of_volume_Å3_per_solute_atom": 1.7}, "ground_state": {"method": "r²SCAN", "program": "dft", "energy_above_hull_meV_per_atom": 0, "magnetic_order": "none"}, "notes_on_the_results": {"notes": ["Its heat of solution on P is −0.40 eV, counted from fcc Cu (space group Fm-3m), so dissolving it gives off heat. That is for the growth of the host that favours the solute most, with a chemical potential, counted from the element at 0 K, of −2.75 eV for P, in equilibrium with solid NbV₂P from Alexandria and solid Nb₃P from the Materials Project. The heat would be 0.62 eV on V and 1.28 eV on Nb, in the growth that favours each. So those differences needn't be site preferences. The Cu prefers the site of P to that of V by 1.61 eV where the host is grown poorest in P, the site of V to that of P by 0.13 eV where it is poorest in V, and the site of V to that of P by 0.54 eV where it is poorest in Nb. None of the compounds of Cu that were calculated would form first in that growth, so the heat at saturation is the same. With little or no cost even then, it may dissolve far beyond the dilute limit, or form a compound that isn't listed.", "With the Cu on P, relaxing moves the nearest atoms: 4 V by 0.03 Å outwards on average; 5 Nb by 0.03 Å outwards on average. The Cu ends 0.05 Å off the site, and as nearest neighbours has 4 V at 2.43 to 2.53 Å and 5 Nb at 2.59 to 2.75 Å. By the cell's stress and the host's bulk modulus, each atom of Cu would swell the crystal by 1.7 Å³, or 12% of a mean atom's volume. The Cu has next to no moment.", "On V the Cu would change the volume by −0.9 Å³, and has 4 P at 2.36 to 2.48 Å, 2 V at 2.67 Å and 2 Nb at 2.79 Å. On Nb it would change the volume by −1.6 Å³, and has 5 P at 2.41 to 2.79 Å, 6 V at 2.81 to 3.35 Å and 2 Nb at 2.90 Å.", "No site between the atoms was calculated. Each cell was relaxed again after the Cu had been pushed 0.3 Å off its place, so that no symmetry could hold it. That gained no more than 0.02 eV. A lower form may still have been missed. Zero-point motion and the entropy of vibrations are left out."]}, "run_times": {"this_property": ["Choice of a supercell: 3 s on 16 vCPUs (AMD EPYC).", "r²SCAN single point, 9 runs: from 11 s (12 atoms, 864 k-points) to 2.3 min (48 atoms, 6×6×6 k-mesh) on 16 vCPUs (AMD EPYC), summing to 8.7 min.", "r²SCAN relaxation in a fixed cell, 9 runs (48 atoms, 3×3×3 k-mesh): from 31 s (4 steps) to 67 s (6 steps) on 16 vCPUs (AMD EPYC), summing to 6.6 min.", "Together these used 4.1 vCPU-hours.", "Its runs, timed or not, include those on the perfect crystal, but not any shared ones behind its elements' energies and its competing phases."]}}